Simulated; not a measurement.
{"formula": "Na2MgSiO4", "space_group": "Pna2_1", "property": "elastic stiffness", "method": {"name": "r²SCAN, from the stresses under strains of about 1% with the atoms relaxed, at 0 K", "program": "dft", "known_error": "In our tests of r²SCAN on semiconductors and insulators without moments, the bulk modulus was typically 6% from the measured one (167 crystals), and the shear modulus 4%, mostly too high (57)."}, "notes": ["The constants are the independent ones, in Voigt's notation, with x along a and y in the plane of a and b.", "The first three moduli are a polycrystal's, as Hill's means of Reuss's and Voigt's bounds, and they give the sound speeds and the Debye temperature. The hydrostatic bulk modulus is a single crystal's, in the limit of zero pressure. The minimum conductivity is Cahill's estimate of what vibrations alone would carry in the same solid fully disordered, at high temperature, and isn't the crystal's.", "An elastically stable crystal can still have unstable vibrations.", "The remaining notes are on the crystal's structure and ground state.", "The gap in r²SCAN is typically 20 to 30% too narrow, by our tests."], "structure": {"cell": {"a": 10.91, "b": 5.267, "c": 7.038}, "sites": [["Na", "4a", 0.0892, 0.237, 0], ["Na", "4a", 0.1572, 0.7088, 0.2461], ["Mg", "4a", 0.1577, 0.6979, 0.75], ["Si", "4a", 0.0939, 0.194, 0.498], ["O", "4a", 0.0526, 0.7473, 0.9696], ["O", "4a", 0.111, 0.8875, 0.5273], ["O", "4a", 0.1444, 0.338, 0.6884], ["O", "4a", 0.1707, 0.2778, 0.3074]], "relaxed_in": "r²SCAN", "starting_structure": "a measured one from the Crystallography Open Database"}, "values": {"bulk_modulus_GPa": 78.7, "shear_modulus_GPa": 35.0, "young_modulus_GPa": 91.5, "poisson_ratio": 0.31, "elastically_stable": true, "elastic_constants_GPa": {"C11": 109, "C12": 43.3, "C13": 78.4, "C22": 109, "C23": 67.5, "C33": 138, "C44": 56.9, "C55": 54.2, "C66": 24.0}, "density_g_per_cm3": 2.67, "hydrostatic_bulk_modulus_GPa": 75.9, "bulk_modulus_bounds_GPa": [75.9, 81.5], "shear_modulus_bounds_GPa": [31.9, 38.1], "universal_anisotropy_index": 1.0, "bulk_over_shear_modulus": 2.25, "young_moduli_along_x_y_z_GPa": [64.0, 75.3, 66.9], "linear_compressibilities_along_x_y_z_per_TPa": [6.21, 6.33, 0.62], "longitudinal_sound_speed_km_per_s": 6.86, "transverse_sound_speed_km_per_s": 3.62, "mean_sound_speed_km_per_s": 4.05, "debye_temperature_K": 518, "minimum_lattice_thermal_conductivity_W_per_m_K": 1.4}, "ground_state": {"method": "r²SCAN", "program": "dft", "energy_above_hull_meV_per_atom": 0, "magnetic_order": "none"}, "run_times": {"this_property": ["r²SCAN relaxation in a fixed cell for the elastic constants, 7 runs (32 atoms, 48 k-points): from 11 s (1 step) to 44 s (5 steps) on 16 vCPUs, summing to 3.5 min."]}}